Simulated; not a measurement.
{"material": "amorphous SiO₂", "defect": "Ta in place of Si", "method": "These results are calculated by density functional theory, in the hybrid HSE06 unless a key names another functional. The film is modelled by 6 periodic cells, with no surface, which were chosen from 12 for a low energy, a wide gap and few dangling bonds. First the learned potential PET-MAD-S 1.6 quenched them from the melt at about 80 K/ps, with springs to keep hot anions from pairing. r²SCAN then aged each by keeping whichever of over 100 local disturbances lowered it, and r²SCAN+rVV10 relaxed it to zero stress. Plain r²SCAN then relaxed its atoms once more. Each site is a random Si atom of a cell. The film only relaxes about the defect, and isn't melted or annealed with it, so an impurity that was there during growth may be bonded otherwise. Our plane-wave PAW DFT code relaxed each charge at fixed volume and spin, first in r²SCAN (500 eV) from distorted starts and from the neighbouring charges' structures, and then in HSE06 (450 eV) from the best of those, at the k-point (¼, ¼, ¼), with Γ too for the band edges. Spin–orbit coupling and zero-point motion are left out. Charged cells have Kumagai and Oba's correction, and vertical levels that of Gake et al., both in our own code, with the film's dielectric constants from perturbation theory in r²SCAN, at Γ in one to three of its cells.", "known_error": "In our tests, mostly on vacancies, H and main-group guests in oxides and nitrides, a site's thermodynamic level in HSE06 moved by 0.05 eV in VASP at the same structures (root mean square), by 0.2 in a cell four times as large, and by 0.2 with 60% more starts, which moved a mean of six sites by 0.1. Most hardly moved, and a few by 1 eV or more. Those starts moved HSE06's vertical levels by 0.4 eV, and formation energies in both HSE06 and r²SCAN by 0.2, apart from two sites in Si₃N₄. Where we compared them, HSE06's gaps of such cells lay from about 1.5 eV under measured ones (SiO₂ and AlN) to about 1 over (Nb₂O₅), so whether a level near an edge is in a real film's gap isn't settled.", "check_against_measurements": "In HSE06, eleven vertical levels in amorphous oxides were 0.9 eV from measured absorption, photoemission and detrapping energies (root mean square), which misses our bar of 0.6, though an absorption also has the attraction that these leave out. The error in a change was 1.2 eV, against 2.1 for predicting none. HSE06's thermodynamic levels in two silicate glasses failed against redox potentials in melts: under 80% of pairs were in order, and changes were worse than predicting none. A melt compensates each charge and these cells don't, and the errors follow the defect's charge, by about 1 eV for each unit.", "warnings": ["Some of these results are doubtful; see the notes after them."], "definitions": "A level is the Fermi level at which two relaxed charges are equal in energy, whatever barrier lies between them. A vertical level keeps the atoms of its first charge, and has no attraction between electron and hole. Each method's edges are its own highest filled and lowest empty levels of the same cell with nothing added. They can be tail states, and they and the film's own traps can lie on the miscoordinated atoms that a fast quench leaves. U is the level at which a charge gains an electron less that at which it loses one. It is given only at sites where every carrier is on or beside the defect, and the spin on the Ta changes in both steps with no bond between anions made or broken, so its mean needn't be the difference of the mean levels. A carrier counts as spread if under about half of it lies in a sphere of 15 atoms' volume. So small a cell can't hold a shallow, hydrogen-like state. A state with no unpaired electron is spin-restricted. Each method has its own state of each charge, which is the lowest that it found, except that one with a spread carrier has to be 0.7 eV lower to count, and one with a carrier trapped elsewhere 0.5 eV. Charges that weren't tried can be lower, as the film itself can trap further carriers. A bond is any contact within 0.45 Å of the covalent radii's sum that no third atom bridges at over 80°. Formation energies have the Fermi level at the method's own valence edge, and exchange atoms with bcc Ta and Si. They leave out what the glass itself gained, where undoing the defect shows a gain. If the Ta held all the change, its formal valence would be the charge plus 4. An atom's spin or share is that in its Voronoi cell.", "charges_tried": ["+1", "0", "−1"], "site": "1 of 6", "place_angstrom": [5.96, 2.37, 4.67], "bonds_of_the_Si_that_was_there_in_r2scan": "O at 1.61, O at 1.62, O at 1.62, O at 1.63 Å", "the_host_cells_atoms_by_number_of_bonds_in_r2scan": {"O": {"2": 72}, "Si": {"4": 36}}, "structure_before_relaxing_made_from_the_r2scan_host": {"lattice_angstrom": [[11.376, -0.183, 0.083], [-0.183, 11.779, 0.377], [0.083, 0.377, 11.96]], "positions_angstrom": {"O1": [1.97, 9.82, 11.91], "O2": [2.3, 9.64, 4.19], "O3": [10.48, 2.21, 10.49], "O4": [1.3, 4.61, 3.98], "O5": [5.87, 3.27, 6.01], "O6": [4.55, 8.43, 3.78], "O7": [4.61, 11.02, 4.01], "O8": [11.03, 9.3, 10.87], "O9": [1.16, 7.24, 3.78], "O10": [1.61, 10.75, 9.49], "O11": [3.93, 6.27, 11.7], "O12": [4.97, 10.13, 6.44], "O13": [10.45, 5.49, 7.13], "O14": [9.49, 6.19, 12.12], "O15": [6.29, 6.56, 4.25], "O16": [8.74, 8.62, 4.32], "O17": [3.85, 6.69, 9.14], "O18": [0.23, 9.35, 2.57], "O19": [5.28, 1.68, 1.22], "O20": [6.49, 10.69, 10.13], "O21": [9.2, 9.83, 6.56], "O22": [8.81, 4.47, 2.39], "O23": [4.32, 10.02, 8.95], "O24": [0.41, 2.1, 4.07], "O25": [6.4, 5.69, 6.76], "O26": [2.71, 11.08, 7.15], "O27": [5.01, 6.68, 1.91], "O28": [6.47, 3.86, 8.61], "O29": [10.86, 10.85, 0.69], "O30": [0.01, 9.15, 5.22], "O31": [6.12, 5.9, 10.27], "O32": [1.33, 6.48, 8.06], "O33": [1.57, 1.25, 7.79], "O34": [4.58, 4.18, 1.63], "O35": [8.68, 10.7, 11.4], "O36": [2.53, 0.57, 12.23], "O37": [7.26, 2.81, 3.79], "O38": [0.4, 1.68, 1.44], "O39": [8.39, 0.94, 9.36], "O40": [8.34, 3.88, 6.79], "O41": [9.13, 7.06, 2.36], "O42": [0.98, 3.34, 6.29], "O43": [11.14, 4.56, 11.08], "O44": [3.51, 9.99, 1.9], "O45": [5.22, 8.38, 10.73], "O46": [10.27, 3.97, 5.01], "O47": [10.62, 11.44, 3.35], "O48": [2.98, 8.46, 7.41], "O49": [6.85, 8.41, 2.46], "O50": [8.49, 4.7, 10.19], "O51": [8.59, 6.02, 5.35], "O52": [1.84, 8.19, 9.87], "O53": [10.85, 8.11, 7.69], "O54": [10.34, 6.46, 9.56], "O55": [6.0, 0.86, 5.24], "O56": [10.48, 1.89, 7.87], "O57": [2.49, 5.82, 1.98], "O58": [6.36, 3.37, 11.1], "O59": [7.77, 2.43, 1.17], "O60": [2.82, 2.29, 1.79], "O61": [9.56, 1.97, 2.91], "O62": [0.11, 10.85, 7.28], "O63": [9.08, 9.69, 2.03], "O64": [10.58, 11.65, 9.97], "O65": [0.95, 3.55, 8.92], "O66": [7.04, 0.82, 11.59], "O67": [11.23, 5.51, 2.11], "O68": [4.67, 2.54, 3.69], "O69": [4.29, 10.86, 11.42], "O70": [7.08, 10.49, 5.05], "O71": [1.66, 2.88, 11.32], "O72": [7.17, 8.11, 6.27], "Si73": [8.43, 8.43, 2.76], "Si74": [10.99, 1.27, 2.9], "Si75": [2.52, 7.44, 8.6], "Si76": [9.83, 5.47, 10.72], "Si77": [10.29, 10.69, 11.25], "Si78": [1.83, 1.63, 0.7], "Si79": [5.08, 9.95, 10.34], "Si80": [6.75, 4.14, 7.05], "Si81": [9.43, 4.84, 6.08], "Si82": [3.73, 9.78, 3.46], "Si83": [5.6, 11.08, 5.29], "Si84": [8.33, 2.94, 2.59], "Si85": [7.11, 6.62, 5.65], "Si86": [11.09, 6.58, 8.14], "Si87": [2.96, 10.51, 0.49], "Si88": [1.41, 11.43, 8.04], "Si89": [4.35, 2.66, 2.11], "Si90": [10.75, 9.39, 6.72], "Si91": [0.4, 3.38, 10.44], "Si92": [3.75, 9.9, 7.46], "Si93": [4.8, 6.82, 10.46], "Si94": [0.4, 3.55, 4.8], "Si95": [1.25, 9.54, 10.5], "Si96": [0.92, 8.83, 3.95], "Si97": [9.98, 1.26, 9.28], "Si98": [6.57, 1.88, 0.26], "Si99": [9.66, 5.68, 1.75], "Si100": [1.19, 5.85, 2.94], "Si101": [0.66, 2.57, 7.66], "Si102": [8.03, 9.31, 5.59], "Si103": [5.67, 7.51, 3.1], "Si104": [7.53, 11.69, 10.82], "Si105": [10.56, 10.31, 2.19], "Si106": [3.94, 5.63, 1.33], "Si107": [6.88, 4.48, 10.05], "Ta108": [5.96, 2.37, 4.67]}}, "gap_in_hse06_ev": 7.56, "gap_in_r2scan_ev": 6.42, "levels": [{"charges": "+1/0", "above_valence_edge_in_hse06_ev": 4.44, "below_conduction_edge_in_hse06_ev": 3.13, "above_valence_edge_in_r2scan_ev": 3.55}, {"charges": "0/−1", "above_valence_edge_in_hse06_ev": 6.47, "below_conduction_edge_in_hse06_ev": 1.1, "above_valence_edge_in_r2scan_ev": 5.54}], "vertical_levels": [{"from_charge": "+1", "to_charge": "0", "above_valence_edge_in_hse06_ev": 6.33, "below_conduction_edge_in_hse06_ev": 1.23}, {"from_charge": "0", "to_charge": "+1", "above_valence_edge_in_hse06_ev": 2.62, "below_conduction_edge_in_hse06_ev": 4.95}, {"from_charge": "0", "to_charge": "−1", "above_valence_edge_in_hse06_ev": 7.58, "below_conduction_edge_in_hse06_ev": -0.02, "notes_on_hse06": ["Here it lies within the conduction band."]}, {"from_charge": "−1", "to_charge": "0", "above_valence_edge_in_hse06_ev": 5.39, "below_conduction_edge_in_hse06_ev": 2.17}], "u_by_charge_in_hse06_ev": {"0": 2.03}, "states_in_hse06": [{"charge": "+1", "unpaired_electrons": 0, "lowest_of_the_charges_tried_at_fermi_levels": "below 4.44 eV", "formation_energy_in_r2scan_ev": -1.99, "correction_included_in_hse06_ev": 0.58, "bonds_of_the_added_Ta": "O at 1.83, O at 1.84, O at 1.84, O at 1.84 Å", "unpaired_electrons_tried_in_either_method": [0], "starts": {"HSE06": 1, "r²SCAN": 7}, "largest_force_ev_per_angstrom": 0.045, "relaxed_positions_of_atoms_that_moved_over_0.15_angstrom": {"O3": [10.34, 2.31, 10.36], "O5": [5.77, 3.39, 6.26], "O12": [4.91, 9.9, 6.35], "O14": [9.64, 6.36, 12.11], "O22": [8.98, 4.4, 2.22], "O25": [6.45, 5.79, 6.89], "O28": [6.53, 3.93, 8.76], "O50": [8.47, 4.81, 10.37], "O55": [5.91, 0.68, 5.39], "O57": [2.57, 5.85, 2.11], "O60": [2.75, 2.33, 1.57], "O68": [4.43, 2.53, 3.59], "O71": [1.53, 2.8, 11.19], "Si78": [1.73, 1.59, 0.57], "Si80": [6.78, 4.25, 7.23], "Si83": [5.6, 10.89, 5.31], "Si84": [8.46, 2.92, 2.47], "Si89": [4.25, 2.66, 1.94], "Si107": [6.88, 4.57, 10.21]}}, {"charge": "0", "unpaired_electrons": 1, "carriers": "on or beside the defect", "lowest_of_the_charges_tried_at_fermi_levels": "above 4.44 eV and below 6.47 eV", "formation_energy_in_r2scan_ev": 1.56, "bonds_of_the_added_Ta": "O at 1.89, O at 1.90, O at 1.91, O at 1.92 Å", "atoms_with_most_spin": [{"atom": "Ta108", "spin": 0.75}], "unpaired_electrons_tried_in_either_method": [1], "starts": {"HSE06": 1, "r²SCAN": 11}, "largest_force_ev_per_angstrom": 0.015, "relaxed_positions_of_atoms_that_moved_over_0.15_angstrom": {"O2": [2.46, 9.51, 4.1], "O3": [10.44, 2.4, 10.42], "O5": [6.38, 2.95, 6.46], "O6": [4.4, 8.26, 2.92], "O7": [4.9, 10.63, 3.87], "O11": [3.96, 6.57, 11.91], "O12": [4.8, 9.7, 6.28], "O13": [10.54, 5.9, 6.83], "O14": [9.77, 6.51, 12.09], "O15": [6.03, 6.87, 4.52], "O16": [8.61, 8.56, 4.41], "O17": [3.82, 6.66, 9.32], "O19": [5.17, 1.53, 1.06], "O22": [8.98, 4.43, 2.04], "O26": [2.68, 10.95, 7.07], "O27": [5.32, 6.0, 2.16], "O28": [6.62, 4.01, 8.85], "O30": [0.14, 9.25, 5.25], "O31": [6.12, 6.03, 10.49], "O32": [1.29, 6.38, 8.2], "O33": [1.75, 1.25, 7.8], "O34": [4.18, 3.93, 1.23], "O36": [2.3, 0.64, 11.83], "O37": [7.3, 3.2, 3.73], "O38": [0.23, 1.65, 1.36], "O40": [8.6, 4.17, 7.14], "O41": [9.36, 6.99, 2.54], "O43": [11.2, 4.76, 10.92], "O44": [3.36, 10.44, 1.83], "O48": [2.9, 8.33, 7.53], "O49": [6.96, 8.06, 2.38], "O50": [8.5, 4.89, 10.49], "O51": [8.42, 5.9, 5.24], "O52": [1.77, 8.11, 9.98], "O53": [11.16, 8.29, 7.79], "O54": [10.19, 6.54, 9.38], "O55": [5.49, 0.55, 5.39], "O57": [2.65, 5.87, 2.21], "O58": [6.37, 3.5, 11.28], "O59": [7.69, 2.27, 1.29], "O60": [2.68, 1.93, 1.78], "O62": [0.1, 11.03, 7.24], "O64": [10.67, 11.76, 10.13], "O67": [11.41, 5.46, 2.06], "O68": [4.58, 2.5, 3.46], "O69": [4.23, 10.96, 11.3], "O70": [7.09, 10.45, 5.4], "O71": [1.56, 3.06, 11.38], "O72": [7.32, 8.0, 6.53], "Si73": [8.49, 8.28, 2.84], "Si75": [2.47, 7.34, 8.74], "Si76": [9.89, 5.68, 10.71], "Si78": [1.65, 1.6, 0.59], "Si80": [6.98, 4.16, 7.31], "Si81": [9.48, 4.98, 6.05], "Si82": [3.78, 9.71, 3.18], "Si83": [5.52, 10.8, 5.35], "Si87": [2.87, 10.66, 0.33], "Si89": [4.17, 2.48, 1.91], "Si90": [10.87, 9.48, 6.74], "Si91": [0.39, 3.53, 10.37], "Si92": [3.69, 9.74, 7.43], "Si93": [4.79, 6.94, 10.59], "Si99": [9.86, 5.73, 1.68], "Si102": [8.06, 9.22, 5.76], "Si103": [5.69, 7.3, 3.01], "Si107": [6.92, 4.64, 10.3]}}, {"charge": "−1", "unpaired_electrons": 0, "carriers": "on or beside the defect", "lowest_of_the_charges_tried_at_fermi_levels": "above 6.47 eV", "formation_energy_in_r2scan_ev": 7.1, "correction_included_in_hse06_ev": 0.29, "bonds_of_the_added_Ta": "O at 1.93, O at 1.94, O at 1.95, O at 1.97 Å", "other_minima": [{"uncorrected_energy_over_this_in_hse06_ev": 0.13, "unpaired_electrons": 0}, {"uncorrected_energy_over_this_in_hse06_ev": 0.67, "unpaired_electrons": 2}], "unpaired_electrons_tried_in_either_method": [0, 2], "starts": {"HSE06": 3, "r²SCAN": 14}, "largest_force_ev_per_angstrom": 0.043, "relaxed_positions_of_atoms_that_moved_over_0.15_angstrom": {"O3": [10.42, 2.39, 10.39], "O5": [6.85, 2.73, 6.48], "O6": [4.35, 8.28, 3.12], "O7": [4.88, 10.7, 3.95], "O11": [3.97, 6.41, 11.85], "O12": [4.79, 9.69, 6.3], "O13": [10.65, 6.01, 6.75], "O14": [9.82, 6.54, 12.07], "O15": [6.05, 6.79, 4.51], "O16": [8.61, 8.59, 4.44], "O17": [3.85, 6.66, 9.29], "O19": [5.07, 1.5, 0.89], "O21": [9.27, 9.67, 6.71], "O22": [8.9, 4.48, 1.98], "O25": [6.42, 5.4, 6.72], "O26": [2.67, 10.92, 7.11], "O27": [5.28, 6.13, 2.09], "O28": [6.72, 3.96, 8.82], "O31": [6.16, 6.01, 10.41], "O32": [1.32, 6.37, 8.24], "O33": [1.74, 1.24, 7.83], "O34": [4.26, 3.92, 1.4], "O36": [2.3, 0.61, 11.89], "O37": [7.25, 3.34, 3.75], "O38": [0.21, 1.67, 1.33], "O40": [8.77, 4.3, 7.24], "O41": [9.28, 7.04, 2.49], "O43": [11.22, 4.74, 10.93], "O44": [3.39, 10.41, 1.88], "O47": [10.49, 11.53, 3.38], "O48": [2.89, 8.32, 7.53], "O49": [6.89, 8.17, 2.44], "O50": [8.52, 4.88, 10.53], "O51": [8.48, 5.92, 5.22], "O52": [1.81, 8.12, 10.01], "O53": [11.21, 8.32, 7.87], "O54": [10.2, 6.5, 9.36], "O55": [5.4, 0.55, 5.63], "O56": [10.6, 1.78, 7.85], "O57": [2.61, 5.88, 2.13], "O58": [6.37, 3.5, 11.24], "O59": [7.58, 2.3, 1.33], "O60": [2.66, 1.99, 1.76], "O61": [9.5, 2.12, 2.94], "O62": [0.08, 11.03, 7.27], "O63": [9.03, 9.65, 2.17], "O64": [10.67, 11.75, 10.14], "O66": [7.1, 0.89, 11.47], "O68": [4.69, 2.21, 3.41], "O70": [7.07, 10.43, 5.5], "O71": [1.57, 3.01, 11.32], "O72": [7.29, 7.91, 6.53], "Si75": [2.49, 7.35, 8.76], "Si76": [9.91, 5.67, 10.71], "Si78": [1.65, 1.6, 0.59], "Si80": [7.15, 4.05, 7.29], "Si81": [9.56, 5.05, 6.05], "Si82": [3.77, 9.77, 3.29], "Si83": [5.51, 10.88, 5.44], "Si84": [8.27, 3.08, 2.55], "Si85": [7.04, 6.51, 5.74], "Si86": [11.18, 6.72, 8.09], "Si87": [2.88, 10.64, 0.39], "Si89": [4.2, 2.4, 1.93], "Si90": [10.86, 9.47, 6.8], "Si91": [0.38, 3.51, 10.35], "Si92": [3.69, 9.73, 7.45], "Si99": [9.81, 5.76, 1.68], "Si102": [8.02, 9.18, 5.82], "Si103": [5.65, 7.34, 3.06], "Si106": [3.98, 5.48, 1.4], "Si107": [6.95, 4.61, 10.26], "Ta108": [6.03, 2.2, 4.8]}}], "notes_on_the_results": {"warnings": ["HSE06 often shares a hole between two O in silica, as at five of our six sites of Al there, where spin resonance finds it on one."]}}